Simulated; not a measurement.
{"formula": "SiSeS", "space_group": "C2/m", "property": "quasiparticle band gap", "method": {"name": "G₀W₀ from r²SCAN, without phonons or spin–orbit coupling, but for the values that name the coupling", "program": "dft", "known_error": "In our tests on 44 semiconductors without heavy atoms, none an oxide, G₀W₀ from r²SCAN missed the measured band gap by 0.15 eV on average, and was more often too wide."}, "notes": ["For the gap with spin–orbit coupling, each band edge is moved as the coupling moves it in r²SCAN.", "Excitons absorb light below this gap: by some tens of meV in a covalent semiconductor, by up to several tenths of an eV in an oxide, and by 1 to 4 eV where molecular ions or separate groups, such as NO₂⁻ or VO₄³⁻, hold them.", "The DFT code gives the quasiparticle levels, and our own scripts extrapolate them in plane waves and k-points and interpolate them onto a denser mesh of k-points.", "Coordinates of k are in the reciprocal axes of the conventional cell."], "caution": "Some of these results are doubtful; see the notes after them.", "structure": {"cell": {"a": 11.296, "b": 5.684, "c": 5.688, "beta": 120.38}, "sites": [["Si", "4g", 0, 0.2439, 0], ["Se", "4i", 0.3734, 0, 0.6543], ["S", "4i", 0.1137, 0, 0.9046]], "relaxed_in": "r²SCAN+rVV10", "starting_structure": "a calculated one from the Open Quantum Materials Database"}, "values": {"band_gap_eV": 4.11, "gap_type": "indirect", "valence_top_at": "near k = (0.47, 0, −0.57)", "conduction_bottom_at": "near k = (1, 0.14, 0)", "least_direct_gap_eV": 4.52, "least_direct_gap_at": "zone-boundary point k = (1, 0, 0)", "numerical_error_eV": 0.07, "quasiparticle_weight_at_valence_top": 0.78, "quasiparticle_weight_at_conduction_bottom": 0.81, "gap_between_the_same_states_in_r²SCAN_eV": 2.52, "gap_between_the_same_states_with_bare_exchange_eV": 9.2, "band_gap_with_spin_orbit_eV": 4.11, "least_direct_gap_with_spin_orbit_eV": 4.52}, "ground_state": {"method": "r²SCAN+rVV10", "program": "dft", "energy_above_hull_meV_per_atom": 15, "band_gap_eV": 2.49, "magnetic_order": "none"}, "notes_on_the_results": {"notes": ["Those differ slightly, which adds to the error of any difference between the runs, and can by itself fail a check.", "G₀W₀ starts from r²SCAN without rVV10, whose gap on this structure is 2.52 eV.", "On 48 k-points, with the screening and the empty bands cut off at 100 eV, G₀W₀'s gap is an unconverged 3.94 eV. Extrapolating the mesh, from 16 and 48 points, changes that by +0.02 eV. Extrapolating the basis, by runs with harder PAW files and cutoffs of up to 260 eV on a coarser mesh, and by a remainder that is fitted to higher cutoffs in small cells, changes it by +0.16 eV. An edge lies between the mesh's points, where the correction is interpolated. The numerical error is about ±0.07 eV, mostly from the basis.", "Spin–orbit coupling changes r²SCAN's gap by under 0.02 eV."]}, "run_times": {"this_property": ["G₀W₀@r²SCAN quasiparticle energies with their ground state, 2 runs (6 atoms, 384 bands, 100 eV screening cutoff): 8 s (4 k-points) and 10 s (16 k-points) on 4 vCPUs (AMD EPYC).", "G₀W₀@r²SCAN quasiparticle energies with their ground state (6 atoms, 48 k-points, 384 bands, 100 eV screening cutoff): 10 s on 16 vCPUs (AMD EPYC).", "G₀W₀@r²SCAN quasiparticle energies with their ground state, 3 runs (6 atoms, 4 k-points): from 34 s (411 bands, 105 eV screening cutoff) to 8.8 min (1,526 bands, 260 eV screening cutoff) on 4 vCPUs (AMD EPYC), summing to 11 min.", "r²SCAN+rVV10 single point with band energies, 2 runs (6 atoms, 60 k-points): 6 s (bands at 4 k-points) and 9 s (bands at 17 k-points) on 4 vCPUs (AMD EPYC).", "r²SCAN single point, 2 runs (6 atoms): 7 s (60 k-points) and 10 s (245 k-points) on 4 vCPUs (AMD EPYC).", "r²SCAN single point with band energies, 3 runs (6 atoms, 60 k-points): from 6 s (bands at 15 k-points) to 10 s (bands at 118 k-points) on 4 vCPUs (AMD EPYC), summing to 22 s.", "r²SCAN+SOC single point with band energies (6 atoms, 60 k-points, with a search for the band edges over many further k-points): 7 s on 16 vCPUs (AMD EPYC).", "r²SCAN single point with band energies (6 atoms, 60 k-points, bands at 3 k-points): 4 s on 4 vCPUs (AMD EPYC).", "Together these used 52 vCPU-minutes."]}}